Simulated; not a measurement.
{"formula": "C12H14N4O6", "space_group": "P-1", "property": "electric field gradients and quadrupole couplings", "method": {"name": "r²SCAN+rVV10", "program": "dft", "known_error": "In our tests on 74 crystals, 83 quadrupole couplings of various elements lay typically 10% from the measured ones, and within 25% four times in five, though small ones can be far off."}, "notes": ["The gradients are for atoms at rest. Vzz is the tensor's principal value of largest size. A coupling is the size of eQVzz/h, for the isotope's tabulated quadrupole moment Q (Stone, IAEA, INDC(NDS)-0833, 2021). A site's number counts its element's sites in the structure's order.", "Our tests had no ²H, and no ¹⁴N in a molecule. Where water or a CH₃, NH₃ or NH₄ group turns, a measured coupling is an average, and can be far smaller.", "The remaining notes are on the crystal's structure and ground state.", "In a crystal of molecules, the gap in r²SCAN+rVV10 was typically 35 to 45% narrower than by G₀W₀ in our tests."], "caution": "Some of these results are doubtful; see the notes after them.", "values": {"sites": {"C1": {"Vzz_1e21_V_per_m2": 2.6, "asymmetry": 0.99}, "C2": {"Vzz_1e21_V_per_m2": -1.79, "asymmetry": 0.17}, "C3": {"Vzz_1e21_V_per_m2": 2.16, "asymmetry": 0.12}, "C4": {"Vzz_1e21_V_per_m2": 3.6, "asymmetry": 0.41}, "C5": {"Vzz_1e21_V_per_m2": 3.72, "asymmetry": 0.71}, "C6": {"Vzz_1e21_V_per_m2": -2.44, "asymmetry": 0.23}, "C7": {"Vzz_1e21_V_per_m2": 3.82, "asymmetry": 0.16}, "C8": {"Vzz_1e21_V_per_m2": 2.24, "asymmetry": 0.77}, "C9": {"Vzz_1e21_V_per_m2": -1.77, "asymmetry": 0.93}, "C10": {"Vzz_1e21_V_per_m2": 3.94, "asymmetry": 0.15}, "C11": {"Vzz_1e21_V_per_m2": 3.71, "asymmetry": 0.88}, "C12": {"Vzz_1e21_V_per_m2": 4.13, "asymmetry": 0.07}, "H1": {"Vzz_1e21_V_per_m2": 1.97, "asymmetry": 0.18, "isotope": "2H", "quadrupole_coupling_size_MHz": 0.136, "highest_NQR_line_MHz": 0.108}, "H2": {"Vzz_1e21_V_per_m2": 2.82, "asymmetry": 0.03, "isotope": "2H", "quadrupole_coupling_size_MHz": 0.195, "highest_NQR_line_MHz": 0.147}, "H3": {"Vzz_1e21_V_per_m2": 2.81, "asymmetry": 0.06, "isotope": "2H", "quadrupole_coupling_size_MHz": 0.194, "highest_NQR_line_MHz": 0.148}, "H4": {"Vzz_1e21_V_per_m2": 2.78, "asymmetry": 0.09, "isotope": "2H", "quadrupole_coupling_size_MHz": 0.192, "highest_NQR_line_MHz": 0.148}, "H5": {"Vzz_1e21_V_per_m2": 2.82, "asymmetry": 0.07, "isotope": "2H", "quadrupole_coupling_size_MHz": 0.195, "highest_NQR_line_MHz": 0.149}, "H6": {"Vzz_1e21_V_per_m2": 2.82, "asymmetry": 0.06, "isotope": "2H", "quadrupole_coupling_size_MHz": 0.195, "highest_NQR_line_MHz": 0.149}, "H7": {"Vzz_1e21_V_per_m2": 2.76, "asymmetry": 0.07, "isotope": "2H", "quadrupole_coupling_size_MHz": 0.191, "highest_NQR_line_MHz": 0.146}, "H8": {"Vzz_1e21_V_per_m2": 2.74, "asymmetry": 0.09, "isotope": "2H", "quadrupole_coupling_size_MHz": 0.19, "highest_NQR_line_MHz": 0.146}, "H9": {"Vzz_1e21_V_per_m2": 2.78, "asymmetry": 0.08, "isotope": "2H", "quadrupole_coupling_size_MHz": 0.192, "highest_NQR_line_MHz": 0.148}, "H10": {"Vzz_1e21_V_per_m2": 2.81, "asymmetry": 0.08, "isotope": "2H", "quadrupole_coupling_size_MHz": 0.194, "highest_NQR_line_MHz": 0.149}, "H11": {"Vzz_1e21_V_per_m2": 2.73, "asymmetry": 0.06, "isotope": "2H", "quadrupole_coupling_size_MHz": 0.188, "highest_NQR_line_MHz": 0.144}, "H12": {"Vzz_1e21_V_per_m2": 2.7, "asymmetry": 0.08, "isotope": "2H", "quadrupole_coupling_size_MHz": 0.186, "highest_NQR_line_MHz": 0.144}, "H13": {"Vzz_1e21_V_per_m2": 2.66, "asymmetry": 0.09, "isotope": "2H", "quadrupole_coupling_size_MHz": 0.184, "highest_NQR_line_MHz": 0.142}, "H14": {"Vzz_1e21_V_per_m2": 2.36, "asymmetry": 0.16, "isotope": "2H", "quadrupole_coupling_size_MHz": 0.163, "highest_NQR_line_MHz": 0.129}, "O1": {"Vzz_1e21_V_per_m2": 12.1, "asymmetry": 0.2, "isotope": "17O", "quadrupole_coupling_size_MHz": 7.51, "highest_NQR_line_MHz": 2.23}, "O2": {"Vzz_1e21_V_per_m2": -14.4, "asymmetry": 0.34, "isotope": "17O", "quadrupole_coupling_size_MHz": 8.94, "highest_NQR_line_MHz": 2.62}, "O3": {"Vzz_1e21_V_per_m2": -14.1, "asymmetry": 0.12, "isotope": "17O", "quadrupole_coupling_size_MHz": 8.71, "highest_NQR_line_MHz": 2.61}, "O4": {"Vzz_1e21_V_per_m2": -12.5, "asymmetry": 0.43, "isotope": "17O", "quadrupole_coupling_size_MHz": 7.72, "highest_NQR_line_MHz": 2.24}, "O5": {"Vzz_1e21_V_per_m2": -13.5, "asymmetry": 0.52, "isotope": "17O", "quadrupole_coupling_size_MHz": 8.39, "highest_NQR_line_MHz": 2.4}, "O6": {"Vzz_1e21_V_per_m2": 12.5, "asymmetry": 0.18, "isotope": "17O", "quadrupole_coupling_size_MHz": 7.71, "highest_NQR_line_MHz": 2.3}, "N1": {"Vzz_1e21_V_per_m2": -5.72, "asymmetry": 0.74, "Vzz_axis": "at 51° to its shortest bond (to C)", "isotope": "14N", "quadrupole_coupling_size_MHz": 2.83, "highest_NQR_line_MHz": 2.65}, "N2": {"Vzz_1e21_V_per_m2": -7.61, "asymmetry": 0.16, "Vzz_axis": "at 89° to its shortest bond (to C)", "isotope": "14N", "quadrupole_coupling_size_MHz": 3.76, "highest_NQR_line_MHz": 2.97}, "N3": {"Vzz_1e21_V_per_m2": -8.39, "asymmetry": 0.07, "Vzz_axis": "at 90° to its shortest bond (to C)", "isotope": "14N", "quadrupole_coupling_size_MHz": 4.15, "highest_NQR_line_MHz": 3.18}, "N4": {"Vzz_1e21_V_per_m2": -4.88, "asymmetry": 0.18, "Vzz_axis": "at 89° to its shortest bond (to C)", "isotope": "14N", "quadrupole_coupling_size_MHz": 2.41, "highest_NQR_line_MHz": 1.92}}}, "structure": {"cell": {"a": 7.616, "b": 7.906, "c": 11.952, "alpha": 78.5, "beta": 77.62, "gamma": 70.61}, "sites": [["C", "2i", 0.0212, 0.3926, 0.3031], ["C", "2i", 0.0261, 0.7366, 0.492], ["C", "2i", 0.0776, 0.2608, 0.3984], ["C", "2i", 0.1335, 0.7287, 0.9373], ["C", "2i", 0.1421, 0.8307, 0.8182], ["C", "2i", 0.2152, 0.0299, 0.516], ["C", "2i", 0.2184, 0.3244, 0.7521], ["C", "2i", 0.2297, 0.7289, 0.0181], ["C", "2i", 0.2531, 0.4628, 0.5524], ["C", "2i", 0.2945, 0.6063, 0.3491], ["C", "2i", 0.3457, 0.8492, 0.0055], ["C", "2i", 0.3861, 0.0532, 0.313], ["H", "2i", 0.017, 0.0359, 0.7184], ["H", "2i", 0.0485, 0.6375, 0.9522], ["H", "2i", 0.1156, 0.3409, 0.8306], ["H", "2i", 0.1985, 0.6301, 0.2881], ["H", "2i", 0.2253, 0.6353, 0.0975], ["H", "2i", 0.2389, 0.1944, 0.7261], ["H", "2i", 0.3171, 0.9068, 0.5473], ["H", "2i", 0.3307, 0.0317, 0.2421], ["H", "2i", 0.3511, 0.3322, 0.7674], ["H", "2i", 0.359, 0.7147, 0.3306], ["H", "2i", 0.4039, 0.4773, 0.3421], ["H", "2i", 0.4563, 0.1572, 0.2823], ["H", "2i", 0.4841, 0.9284, 0.3475], ["H", "2i", 0.4762, 0.1038, 0.9217], ["O", "2i", 0.0007, 0.9796, 0.8036], ["O", "2i", 0.1024, 0.3951, 0.2024], ["O", "2i", 0.2662, 0.7684, 0.7408], ["O", "2i", 0.3495, 0.9738, 0.9252], ["O", "2i", 0.3962, 0.3364, 0.5333], ["O", "2i", 0.4464, 0.8105, 0.0894], ["N", "2i", 0.0583, 0.1196, 0.5815], ["N", "2i", 0.1448, 0.4704, 0.6626], ["N", "2i", 0.1895, 0.6025, 0.4663], ["N", "2i", 0.232, 0.1095, 0.4061]], "relaxed_in": "r²SCAN+rVV10", "starting_structure": "a measured one from the Crystallography Open Database"}, "ground_state": {"method": "r²SCAN+rVV10", "program": "dft", "energy_above_hull_meV_per_atom": 200, "magnetic_order": "none"}, "notes_on_the_results": {"notes": ["By Löwdin's projections, N1's p orbital along the axis of Vzz holds 1.50 electrons, and the two across it 1.23 each on average; N2's p orbital along the axis of Vzz holds 1.55 electrons, and the two across it 1.19 each on average; N3's p orbital along the axis of Vzz holds 1.56 electrons, and the two across it 1.18 each on average. These counts move charge from anions to cations, so they compare only between sites with like neighbours, and to about 0.03 electron. In our tests such counts followed large changes of a gradient, but not always those of about 10%.", "Where the asymmetry is near 1, Vzz's sign and axis say little.", "The remaining notes are on the crystal's structure and ground state.", "Its volume ends 7% smaller than in the measured structure from which it began. The calculation leaves out thermal and zero-point expansion."]}, "run_times": {"this_property": ["r²SCAN+rVV10 single point with electric field gradients (72 atoms, 75 k-points): 48 s on 16 vCPUs (Intel Xeon).", "r²SCAN+rVV10 single point (72 atoms, 75 k-points): 72 s on 16 vCPUs (Intel Xeon).", "Together these used 32 vCPU-minutes."]}}